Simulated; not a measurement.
{"formula": "Ru(Se2O5)(SeO4)", "space_group": "Cc", "property": "altermagnetism and spin splitting", "method": {"name": "r²SCAN", "program": "dft", "known_error": "Its classing of a given order agreed with a second analysis for all 137 antiferromagnets in our tests, and r²SCAN overstated the largest splitting by 40% in the one metal that we set against photoemission (Yang et al., arXiv:2405.12575)."}, "notes": ["These values belong to the calculated collinear order, which may well not be the real one, and another order would have others.", "The remaining notes are on the crystal's structure and ground state.", "r²SCAN can choose the wrong magnetic order, or give one to a crystal that really has none."], "caution": "The crystal's structure or ground state is in some doubt; see the notes after the results.", "values": {"is_altermagnet": true, "largest_spin_moment_within_a_sphere_μB": 1.07, "wave_type": "d", "mean_splitting_in_the_top_1_eV_of_filled_states_eV": 0.047, "mean_splitting_in_the_bottom_1_eV_of_empty_states_eV": 0.035, "largest_splitting_in_those_filled_states_eV": 0.22, "is_clearly_below_other_sorts_of_order": false, "best_other_order_less_best_altermagnet_meV_per_magnetic_atom": 0.5}, "structure": {"cell": {"a": 14.026, "b": 7.686, "c": 9.25, "beta": 127.96}, "sites": [["Ru", "4a", 0, 0.2456, 0], ["Se", "4a", 0.0804, 0.4683, 0.7998], ["Se", "4a", 0.2495, 0.0023, 0.2541], ["Se", "4a", 0.376, 0.4812, 0.6397], ["O", "4a", 0.0639, 0.4674, 0.9675], ["O", "4a", 0.0675, 0.3136, 0.2575], ["O", "4a", 0.1508, 0.144, 0.0795], ["O", "4a", 0.1828, 0.0954, 0.8213], ["O", "4a", 0.2391, 0.4431, 0.9259], ["O", "4a", 0.316, 0.1076, 0.6923], ["O", "4a", 0.3494, 0.1479, 0.4229], ["O", "4a", 0.4243, 0.3188, 0.2375], ["O", "4a", 0.4449, 0.4748, 0.5396]], "relaxed_in": "r²SCAN", "starting_structure": "a calculated one from the Alexandria database"}, "ground_state": {"method": "r²SCAN", "program": "dft", "energy_above_hull_meV_per_atom": 60, "magnetic_order": "antiferromagnetic"}, "notes_on_the_results": {"notes": ["In the calculated order, spins are opposed in all of the Ru–Ru pairs at 5.54 Å and in all at 5.97 Å. The real crystal's pattern can be another.", "It is an altermagnet, of d-wave type. No translation or inversion takes one spin's atoms to the other's, but a glide reflection does. So the two spins' bands are split, with a sign that changes across two surfaces through Γ. Of the orders that were searched, the best that isn't an altermagnet lies within 1 meV per Ru of it, which is too close to rank. That compares the best order of each sort on the structure and k-points of the search's rougher runs, and so leaves out what each gains by relaxing. An order that alternates from cell to cell is no altermagnet. For each of the 5 distinct ways to double the cell, the one that is most like this order was also run, with no atom moved from this order's own relaxed structure. The lowest of those, which alternates across the (1 1 −1) planes, lies within 1 meV per Ru of it, which is too close to rank. The energy that is given for the best other order counts the lowest of the doubled cells too.", "The splittings leave out spin–orbit coupling, and are between each band and the same band of the other spin at its k-point. A mean splitting is over a mesh of 251 k-points that is skewed to keep off the planes where symmetry allows no splitting. The largest splitting found in the top 1 eV of the filled states is 0.22 eV, between −0.84 and −0.62 eV from the valence top, at the zone-boundary point k = (0.5, 0.5, 0). Bands are paired in order of energy, which understates a splitting where they cross. Here k is in the reciprocal axes of the conventional cell.", "The remaining notes are on the crystal's structure and ground state.", "Without a U, the gap in r²SCAN of a compound with moments on an open d shell can be several times too narrow.", "The ground state leaves out spin–orbit coupling, which is strong on Ru, and can change or remove the moments, and with them the order and any gap."]}, "run_times": {"this_property": ["r²SCAN single point with band energies (26 atoms, 96 k-points, bands at 125 k-points, spin-polarised): 1.9 min on 16 vCPUs (AMD EPYC).", "r²SCAN single point, 6 runs (spin-polarised): from 26 s to 61 s (both of those: 52 atoms, 32 k-points) on 16 vCPUs, summing to 4.5 min.", "Together these used 1.7 vCPU-hours."]}}